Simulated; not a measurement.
{"formula": "Na2NiAlF7", "space_group": "Imma", "property": "Bader charges", "method": {"name": "r²SCAN+U (U = 2.4 eV on Ni), with Bader's analysis of the density", "program": "our DFT code", "known_error": "In our tests on over 100 crystals, our DFT code's and VASP's mean charges of an element differed by 0.01 e in the median, and by about 0.3 e at most, in perchlorates, where our DFT code's match a calculation with all the electrons."}, "notes": ["Sites are numbered by element in the order of the structure's list, and are given only where an element's atoms differ by 0.05 e or more.", "A Bader charge is not an oxidation state: in a salt it's usually smaller, and in an alloy it also counts how the atoms share the space.", "Our own script averages the atoms' charges, and gives any maximum of the density on a bond between two like atoms of a non-metal or metalloid to those atoms.", "The remaining notes are on the crystal's structure and ground state.", "In our tests on five chlorides and bromides, the gap in r²SCAN with a U was up to 1.5 eV too narrow. We have tested no fluoride, whose gap may be several eV too narrow.", "r²SCAN+U can choose the wrong magnetic order, or give one to a crystal that really has none."], "structure": {"cell": {"a": 7.029, "b": 10.033, "c": 7.324}, "sites": [["Na", "4a", 0, 0, 0], ["Na", "4c", 0.25, 0.25, 0.25], ["Ni", "4d", 0.25, 0.25, 0.75], ["Al", "4b", 0, 0, 0.5], ["F", "4e", 0, 0.25, 0.8735], ["F", "8h", 0, 0.084, 0.2781], ["F", "16j", 0.187, 0.1124, 0.5651]], "relaxed_in": "r²SCAN+U (U = 2.4 eV on Ni)", "starting_structure": "a calculated one from the Materials Project"}, "values": {"mean_charges_e": {"Na": 0.92, "Ni": 1.51, "Al": 2.64, "F": -0.86}, "charges_of_unlike_sites_e": {"F1": -0.79, "F2": -0.89, "F3": -0.85}, "mean_basin_volumes_Å3": {"Na": 8.9, "Ni": 8.5, "Al": 3.0, "F": 14.3}}, "ground_state": {"method": "r²SCAN+U", "program": "our DFT code", "energy_above_hull_meV_per_atom": 4, "magnetic_order": "antiferromagnetic"}, "run_times": {"this_property": ["Our DFT code, r²SCAN+U single point with Bader charges (22 atoms, 144 k-points, spin-polarised): 35 s on 16 vCPUs (AMD EPYC)."]}}